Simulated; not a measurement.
{"material": "amorphous SiO₂/largely crystalline HfO₂ with an oxide layer of 50% Dy and 50% P", "family": "dipole layers between amorphous silica and largely crystalline hafnia", "design": {"dopant": "Dy", "codopant": "P", "share": 50}, "added_cations_1e14_per_cm2": {"Dy": 3.63, "P": 3.63}, "method": "Learned potentials made this structure. NEP89 quenched the two films, and PET-MAD relaxed them, and then, with every mass set to 25 u, melted the middle of the stack at 5000 K, held it at 3200 K for 4.5 ps, cooled it to 1400 K in 9 ps and then to 100 K, and relaxed it. r²SCAN in our DFT code at 500 eV (PAW, Γ point, dipole correction) then relaxed it for up to 12 steps, towards 0.12 eV/Å. Atoms tagged 0 stayed where the potentials put them, and those tagged 2 moved as one body. The undoped stacks' and crystalline oxides' values were calculated beforehand in our DFT code, with the same PAW files. A threshold shift is the vacuum step of a blank, which is the same stack with a layer of HfO₂, less this stack's. The learned potential is poor for open 4f shells, so it melted Y in place of Dy, and only the DFT relaxation tells the two apart. There Dy is trivalent, with its 4f electrons held in the core, so their levels are left out of the gap. In trials with P alone, no chain of bonds joined the silica to the hafnia in 3 of 16 cells. The shift of such a cell is that of two separate faces with the oxide between them, and not of a bonded gate stack.", "check_against_measurements": "This method missed its check: for six elements, differences between mean shifts were 0.32 V off, where 0.25 was allowed and predicting no change gives 0.44. That supports a large change's direction, and not its size. The other quantities are unchecked. Measured with Dy alone, in other stacks: about −0.25 V from a 1 nm cap, of which an unknown share reached the interface (Van Elshocht et al., Journal of Vacuum Science and Technology B 27, 209, 2009). No measured shift was compared for P.", "limits": "There is no silicon channel, gate metal or fixed charge, and the layer was put at the interface by hand. The potentials have no explicit long-range electrostatics. PET-MAD's energies favour large dipoles more than r²SCAN's do, so it probably exaggerates differences between layers. The slab's free faces can set its gap. The melt's height is fixed by an assumed volume for each oxide, which the added thickness mostly repeats.", "note": "This is one small glass. Its step scatters from glass to glass by 0.6 to 1.2 V, depending on the layer, so only the mean of many is a prediction. A state's shares are as our DFT code divides it among the atoms, and another division would give other shares.", "caution": "Some of these results are doubtful; see the notes after them.", "zero_of_the_shifts": "The blank only adds HfO₂ to HfO₂, which should shift nothing, yet its vacuum step lies 0.26 ± 0.05 V from that of the stack with no layer, for an unknown cause. So the zero of these shifts is unsure by about that much, and those from the blank were mostly more negative than the measured ones. This layer's mean shift is negative from the blank and positive from the stack with no layer, so the calculation doesn't show which way it moves a threshold.", "threshold_shift_of_all_cells_V": {"mean": -0.204, "standard_error": 0.08, "cells": 128, "mean_from_the_stack_with_no_layer": 0.061}, "r2SCAN": {"vacuum_step_hafnia_less_silica_eV": -1.915, "slab_gap_eV": 4.156, "highest_filled_state_shares": {"O": 0.95, "Si": 0.04, "Hf": 0.0, "P": 0.0, "Dy": 0.01}, "lowest_empty_state_shares": {"O": 0.41, "Si": 0.0, "Hf": 0.58, "P": 0.0, "Dy": 0.01}, "threshold_shift_V": 0.271, "largest_force_left_eV_per_angstrom": 0.105, "dopants": {"Dy": {"effective_coordination_number": 5.28, "oxygen_bond_angstrom": 2.248, "share_of_its_oxygens_on_Si": 0.14, "share_of_its_oxygens_on_Hf": 0.64}, "P": {"effective_coordination_number": 3.95, "oxygen_bond_angstrom": 1.541, "share_of_its_oxygens_on_Si": 0.0, "share_of_its_oxygens_on_Hf": 0.62}}, "Si_O_Si_bridges": 46, "oxygens_on_one_Si": 4, "O_O_bonds": 0}, "structure_from_the_learned_potentials": {"cell_angstrom": [10.5, 10.5, 30.0], "elements": "O Si Si O O Si Si O O Si O O Si O O O O O Si O O O O O O O O O Si O O Si O O O Si Si O O O Si O O O Si O O Si O O Si Si Si O Si O O O O Si O O Si Si Si O Si Si O O O O O O Hf O Hf Hf O O O O Hf Hf O Hf O O O O O O Hf Hf O O Hf Hf O O Hf O O Hf Hf O O O O Hf Hf O O Hf O O Hf O O O O O Hf O O Hf O Hf O Hf O O O O Hf O O O Hf O O O O Hf O O P O O O Dy Dy Dy P O Dy O O P O P O O O O O O O", "tags": "011101000001011010001111010101010000000011110111101000111001010111011001112211222121221112221211221122122221111211211122121212111222221211221121111111111111111111111111", "positions_angstrom": [[0.079, 10.281, 7.747], [7.496, 2.863, 11.922], [5.687, 6.013, 10.172], [1.256, 3.544, 9.893], [1.404, 2.57, 7.543], [6.788, 3.228, 9.194], [5.028, 10.358, 7.112], [2.867, 2.865, 5.433], [10.083, 4.404, 7.767], [9.795, 4.608, 6.156], [2.537, 8.238, 8.516], [7.938, 3.071, 10.349], [1.362, 2.436, 5.922], [8.623, 8.212, 11.468], [4.328, 0.636, 11.053], [9.0, 10.304, 5.588], [6.531, 7.414, 9.872], [5.268, 10.115, 8.691], [1.043, 3.939, 8.343], [8.203, 4.44, 5.804], [8.481, 9.186, 9.111], [5.573, 5.954, 11.762], [0.562, 2.161, 12.008], [0.434, 8.796, 10.192], [4.459, 1.349, 6.808], [10.257, 10.097, 12.348], [0.972, 0.906, 5.532], [5.073, 8.188, 13.171], [0.024, 10.211, 6.11], [1.276, 4.761, 12.168], [4.045, 9.175, 6.578], [4.376, 1.834, 12.2], [6.815, 3.069, 7.587], [0.403, 8.743, 5.588], [2.076, 5.134, 7.948], [9.358, 0.05, 8.8], [3.682, 5.298, 8.17], [0.218, 3.483, 5.395], [10.279, 6.094, 5.706], [7.656, 1.917, 5.469], [4.74, 6.642, 12.988], [0.557, 7.441, 12.455], [9.161, 4.16, 15.499], [3.125, 2.85, 11.831], [0.621, 7.326, 6.329], [4.143, 5.685, 9.681], [7.737, 4.157, 12.842], [5.555, 0.434, 10.034], [6.659, 9.967, 10.833], [2.228, 7.192, 6.118], [10.213, 8.607, 11.66], [4.264, 2.882, 6.279], [7.805, 0.562, 6.333], [8.265, 0.832, 7.878], [9.893, 1.076, 11.721], [5.873, 1.933, 9.528], [6.436, 4.794, 9.433], [6.435, 10.212, 6.329], [4.238, 3.925, 7.537], [1.673, 6.32, 11.908], [4.31, 6.599, 7.417], [1.55, 6.537, 10.276], [3.308, 7.849, 7.127], [1.588, 3.317, 11.48], [1.169, 7.72, 9.211], [9.765, 0.876, 10.105], [7.058, 3.302, 6.016], [7.53, 8.64, 10.306], [3.129, 6.518, 12.604], [5.545, 3.432, 5.4], [0.199, 7.421, 7.913], [5.892, 2.534, 12.068], [4.318, 7.237, 21.01], [6.364, 4.728, 16.541], [4.174, 3.76, 23.079], [0.292, 3.763, 24.554], [5.438, 8.806, 20.529], [5.62, 5.595, 20.494], [5.59, 5.515, 22.596], [3.06, 5.51, 22.791], [2.734, 0.259, 24.602], [1.42, 5.364, 15.305], [6.838, 2.01, 24.18], [0.29, 5.591, 20.342], [8.311, 5.511, 22.792], [6.839, 9.009, 24.18], [10.213, 1.484, 18.76], [1.865, 0.156, 17.349], [4.181, 3.78, 20.901], [7.983, 7.259, 24.603], [5.543, 3.763, 24.552], [5.587, 2.013, 22.594], [3.195, 3.988, 18.754], [1.589, 9.008, 24.181], [1.647, 5.428, 17.748], [9.73, 3.71, 20.904], [1.589, 5.509, 24.182], [4.176, 7.261, 23.081], [9.816, 9.064, 18.913], [7.348, 2.625, 15.123], [1.589, 2.01, 24.18], [0.293, 0.263, 24.553], [6.674, 3.792, 20.335], [9.426, 3.76, 23.08], [9.425, 7.262, 23.08], [0.292, 7.265, 24.556], [0.338, 2.014, 22.596], [6.955, 5.803, 18.786], [9.837, 0.325, 20.992], [8.198, 7.424, 19.322], [6.051, 10.026, 17.651], [3.061, 9.009, 22.792], [9.52, 7.317, 20.935], [6.768, 3.754, 18.256], [7.984, 0.259, 24.602], [1.561, 4.026, 20.025], [8.565, 0.413, 19.327], [5.433, 9.688, 15.932], [2.734, 7.257, 24.604], [3.06, 2.012, 22.79], [4.412, 1.094, 13.6], [8.31, 9.011, 22.792], [7.113, 4.77, 14.619], [2.735, 3.76, 24.605], [4.183, 0.3, 18.346], [9.424, 0.261, 23.078], [4.69, 0.227, 20.967], [5.343, 2.123, 20.442], [5.253, 8.377, 18.517], [4.174, 0.261, 23.079], [5.542, 0.265, 24.552], [0.34, 5.515, 22.597], [8.311, 2.011, 22.79], [5.542, 7.264, 24.555], [0.598, 8.848, 20.474], [0.339, 9.014, 22.596], [7.432, 7.918, 17.025], [6.837, 1.425, 19.266], [6.839, 5.509, 24.181], [5.589, 9.014, 22.597], [7.281, 9.356, 19.68], [9.641, 6.008, 18.699], [7.985, 3.759, 24.604], [0.502, 2.257, 20.411], [7.84, 9.031, 14.703], [8.369, 2.88, 17.432], [8.271, 7.99, 15.681], [2.136, 9.999, 19.747], [4.388, 5.559, 18.85], [9.764, 8.158, 16.115], [10.181, 5.839, 16.52], [5.832, 9.979, 13.868], [10.245, 10.384, 16.812], [2.484, 5.395, 16.392], [8.234, 6.52, 15.136], [5.349, 6.656, 17.077], [2.438, 1.861, 19.205], [1.507, 7.143, 20.295], [2.682, 0.419, 18.601], [5.401, 5.795, 14.256], [8.668, 2.728, 15.903], [8.101, 0.02, 17.388], [4.928, 2.907, 18.51], [3.301, 4.108, 16.648], [3.357, 6.629, 16.26], [8.47, 1.59, 12.353], [9.702, 1.652, 15.657], [6.84, 7.22, 20.808]]}, "structure_after_r2SCAN": {"cell_angstrom": [10.5, 10.5, 30.0], "elements": "O Si Si O O Si Si O O Si O O Si O O O O O Si O O O O O O O O O Si O O Si O O O Si Si O O O Si O O O Si O O Si O O Si Si Si O Si O O O O Si O O Si Si Si O Si Si O O O O O O Hf O Hf Hf O O O O Hf Hf O Hf O O O O O O Hf Hf O O Hf Hf O O Hf O O Hf Hf O O O O Hf Hf O O Hf O O Hf O O O O O Hf O O Hf O Hf O Hf O O O O Hf O O O Hf O O O O Hf O O P O O O Dy Dy Dy P O Dy O O P O P O O O O O O O", "tags": "011101000001011010001111010101010000000011110111101000111001010111011001112211222121221112221211221122122221111211211122121212111222221211221121111111111111111111111111", "positions_angstrom": [[0.079, 10.281, 7.747], [7.427, 2.816, 11.908], [5.654, 6.021, 10.193], [1.17, 3.539, 9.886], [1.404, 2.57, 7.543], [6.719, 3.224, 9.187], [5.028, 10.358, 7.112], [2.867, 2.865, 5.433], [10.083, 4.404, 7.767], [9.795, 4.608, 6.156], [2.537, 8.238, 8.516], [7.856, 2.981, 10.329], [1.362, 2.436, 5.922], [8.562, 8.232, 11.453], [4.281, 0.607, 11.075], [9.0, 10.304, 5.588], [6.476, 7.435, 9.908], [5.268, 10.115, 8.691], [1.043, 3.939, 8.343], [8.203, 4.44, 5.804], [8.453, 9.195, 9.103], [5.479, 5.935, 11.791], [0.55, 2.138, 12.014], [0.404, 8.81, 10.182], [4.459, 1.349, 6.808], [10.203, 10.093, 12.346], [0.972, 0.906, 5.532], [4.864, 8.315, 12.816], [0.024, 10.211, 6.11], [1.154, 4.752, 12.144], [4.045, 9.175, 6.578], [4.251, 1.867, 12.162], [6.815, 3.069, 7.587], [0.403, 8.743, 5.588], [2.076, 5.134, 7.948], [9.358, 0.05, 8.8], [3.682, 5.298, 8.17], [0.218, 3.483, 5.395], [10.279, 6.094, 5.706], [7.656, 1.917, 5.469], [4.555, 6.764, 12.87], [0.434, 7.424, 12.429], [8.624, 4.173, 15.448], [3.082, 2.923, 11.71], [0.621, 7.326, 6.329], [4.121, 5.686, 9.684], [7.576, 4.178, 12.746], [5.503, 0.461, 10.028], [6.637, 10.024, 10.816], [2.228, 7.192, 6.118], [10.149, 8.617, 11.633], [4.264, 2.882, 6.279], [7.805, 0.562, 6.333], [8.265, 0.832, 7.878], [9.864, 1.076, 11.723], [5.72, 1.982, 9.512], [6.42, 4.796, 9.476], [6.435, 10.212, 6.329], [4.238, 3.925, 7.537], [1.528, 6.309, 11.872], [4.31, 6.599, 7.417], [1.468, 6.524, 10.245], [3.308, 7.849, 7.127], [1.513, 3.326, 11.457], [1.151, 7.737, 9.202], [9.747, 0.876, 10.11], [7.058, 3.302, 6.016], [7.483, 8.675, 10.295], [2.976, 6.53, 12.547], [5.545, 3.432, 5.4], [0.199, 7.421, 7.913], [5.835, 2.423, 12.09], [3.656, 7.205, 20.731], [5.868, 4.652, 16.295], [3.501, 3.721, 22.812], [-0.381, 3.724, 24.287], [4.765, 8.768, 20.242], [4.979, 5.579, 20.215], [4.916, 5.476, 22.33], [2.386, 5.471, 22.524], [2.06, 0.22, 24.335], [0.843, 5.252, 15.032], [6.164, 1.97, 23.913], [-0.367, 5.541, 20.096], [7.638, 5.472, 22.525], [6.165, 8.97, 23.913], [9.636, 1.406, 18.51], [1.314, 0.142, 17.124], [3.488, 3.75, 20.617], [7.31, 7.22, 24.337], [4.87, 3.724, 24.285], [4.913, 1.974, 22.327], [2.577, 3.952, 18.486], [0.916, 8.969, 23.914], [1.134, 5.376, 17.463], [9.081, 3.658, 20.639], [0.915, 5.47, 23.915], [3.502, 7.222, 22.814], [9.18, 9.036, 18.67], [6.9, 2.598, 14.882], [0.915, 1.97, 23.913], [-0.381, 0.224, 24.286], [5.977, 3.768, 20.112], [8.752, 3.721, 22.813], [8.751, 7.223, 22.813], [-0.382, 7.226, 24.289], [-0.336, 1.975, 22.329], [6.364, 5.753, 18.546], [9.189, 0.29, 20.733], [7.552, 7.396, 19.051], [5.456, 9.933, 17.382], [2.388, 8.97, 22.525], [8.856, 7.276, 20.676], [6.146, 3.696, 18.044], [7.31, 0.22, 24.335], [0.882, 3.979, 19.696], [7.923, 0.395, 19.074], [4.919, 9.501, 15.656], [2.06, 7.218, 24.337], [2.387, 1.973, 22.524], [4.127, 1.204, 13.585], [7.637, 8.972, 22.525], [6.731, 4.79, 14.436], [2.061, 3.72, 24.338], [3.611, 0.205, 18.144], [8.751, 0.222, 22.812], [4.015, 0.181, 20.727], [4.646, 2.071, 20.165], [4.688, 8.267, 18.226], [3.5, 0.222, 22.812], [4.868, 0.225, 24.286], [-0.334, 5.476, 22.33], [7.637, 1.972, 22.523], [4.868, 7.224, 24.288], [-0.055, 8.796, 20.222], [-0.335, 8.974, 22.329], [6.944, 7.866, 16.791], [6.23, 1.438, 19.094], [6.166, 5.47, 23.914], [4.916, 8.974, 22.33], [6.626, 9.342, 19.396], [9.049, 5.994, 18.438], [7.311, 3.72, 24.337], [-0.124, 2.214, 20.158], [7.446, 9.06, 14.527], [7.757, 2.785, 17.264], [7.826, 7.987, 15.487], [1.528, 9.901, 19.496], [3.82, 5.482, 18.528], [9.303, 8.163, 15.958], [9.698, 5.879, 16.314], [5.535, 10.061, 13.687], [9.697, 10.379, 16.628], [1.937, 5.266, 16.081], [7.841, 6.536, 14.906], [4.816, 6.587, 16.72], [1.887, 1.779, 19.041], [0.845, 7.092, 20.049], [2.104, 0.35, 18.397], [5.118, 6.065, 14.261], [8.146, 2.711, 15.759], [7.483, 0.012, 17.138], [4.307, 2.841, 18.234], [2.702, 3.959, 16.361], [2.829, 6.476, 15.913], [8.456, 1.61, 12.365], [9.223, 1.685, 15.521], [6.18, 7.215, 20.543]]}, "notes_on_the_results": {"known_limit": "Where our DFT code holds a lanthanide's 4f shell in the core, it uses pslibrary's PAW files with an added f projector. That projector was set by agreement with VASP, so a repeat in VASP isn't wholly independent. "}, "run_times": ["melt and quench of 2 cells with the learned potential PET-MAD, 64 runs (168 atoms): 2,572 to 6,268 s each on 4 vCPUs (AMD EPYC, Intel Xeon).", "r²SCAN relaxation in our DFT code, 128 runs (168 atoms): 143 to 1,090 s each on 16 vCPUs (AMD EPYC, Intel Xeon).", "HSE06 single point in our DFT code, 4 runs (168 atoms): 658 to 1,428 s each on 16 vCPUs (AMD EPYC, Intel Xeon)."]}